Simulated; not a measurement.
{"formula": "ThNI", "space_group": "P4/nmm", "property": "large polarons", "method": {"name": "r²SCAN+rVV10, by Fröhlich's model and Feynman's solution of it, from the band masses, the Born charges and the vibrations at Γ, with the response to a field in r²SCAN", "program": "dft", "known_error": "In our tests on six simple semiconductors and halides, the electrons' coupling lay within 20% of the value that follows from measurements in five (listed by Devreese, arXiv:cond-mat/0004497) and was half of it in CuCl (whose measured phonon we took from memory), and holes, edges of d or f bands and compounds of Pb, Bi or Po weren't tested."}, "notes": ["Spin–orbit coupling is left out. Where an edge is made of the levels of Th or I, other than s levels, it can change that carrier's mass severalfold, and the other values change with the mass.", "Masses are in electron masses, at the polar phonons' energy from each band edge, and α is the Fröhlich coupling. The model leaves out short-range forces, which can trap a carrier whatever its α.", "Here k is in the reciprocal vectors of the cell that is given.", "The remaining notes are on the crystal's structure and ground state.", "The gap in r²SCAN+rVV10 is typically 20 to 30% too narrow, by our tests.", "With spin–orbit coupling a gap in r²SCAN+rVV10 is usually too narrow, so it needn't be nearer the real one than the gap without."], "structure": {"origin_choice": 2, "cell": {"a": 4.108, "c": 9.268}, "sites": [["Th", "2c", 0.25, 0.25, 0.1227], ["N", "2a", 0.75, 0.25, 0], ["I", "2c", 0.25, 0.25, 0.6643]], "relaxed_in": "r²SCAN+rVV10", "starting_structure": "a calculated one from the Materials Project"}, "values": {"electron_frohlich_coupling": 2.07, "electron_polaron_binding_meV": 79, "electron_polaron_mass_m_e": 1.2, "hole_frohlich_coupling": null, "hole_polaron_binding_meV": null, "hole_polaron_mass_m_e": null, "mean_longitudinal_polar_phonon_meV": 38}, "ground_state": {"method": "r²SCAN+rVV10", "program": "dft", "energy_above_hull_meV_per_atom": 0, "magnetic_order": "none"}, "notes_on_the_results": {"notes": ["ε∞ is 5.70 and ε₀ is 16.7, and 1/ε∞ − 1/ε₀, as a mean over directions, is 0.111. The longitudinal polar modes that screen most lie between 10 and 75 meV. One mean stands for them only roughly.", "Electrons, at Γ: the conductivity mass is 0.73, and α uses ⟨√m⟩² = 0.86. Summed over the polar modes, α is 2.07, and with a mean phonon of 37 meV the length √(ħ/2mω) is 10.9 Å. The polaron is bound by 79.5 meV, and its mass is 1.2. With the band's anisotropy, the coupling is taken to add to the polaron's mass as α = 2.48 would in a round band. By direction and band, the masses run from about 0.52 to 3.5 or more, so one mass stands for them only roughly.", "Holes, at Γ: the conductivity mass is 0.94, and α uses ⟨√m⟩² = 0.82, over 2 bands. Summed over the polar modes, α is 2.06, and with a mean phonon of 38 meV the length √(ħ/2mω) is 11.0 Å. The polaron is bound by 80.5 meV, and its mass is 1.4. The bands' mixing, which is left out, would make the polaron heavier. By direction and band, the masses run from about 0.28 to 1.5 or more, so one mass stands for them only roughly. None of these numbers for the holes counts as a value, since in r²SCAN+rVV10 another valley at a point near k = (0.3, 0.3, 0), or a flat stretch of the band, lies within 0.05 eV of their edge, and the model leaves that out."]}, "run_times": {"this_property": ["r²SCAN+rVV10 finite-difference Γ-point phonons with their ground state (6 atoms, 64 k-points): 24 s on 16 vCPUs (AMD EPYC).", "r²SCAN DFPT permittivity and Born charges with their ground state (6 atoms, 64 k-points, further k-points of its own for the field's response): 27 s on 4 vCPUs (AMD EPYC).", "r²SCAN+rVV10 single point with band energies, 3 runs (6 atoms, 64 k-points): from 5 s (bands at 7 k-points) to 7 s (bands at 49 k-points) on 4 vCPUs (AMD EPYC), summing to 17 s.", "Together these used 9.3 vCPU-minutes."]}}